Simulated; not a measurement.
{"formula": "Ca2Au4ZnSi3", "space_group": "P-4m2", "property": "relaxed structure and formation energy", "method": {"name": "r²SCAN", "program": "our DFT code", "known_error": "On alloys and other crystals with few anions or none in our tests, it missed measured formation enthalpies by 0.05 eV per atom and volumes by 1.5% on average. Its competing phases and elements may have used any of our builds. Put on one zero, their energies agreed within 0.13 meV per atom in nine of ten, but about one magnetic run in fifty ended in another state."}, "notes": ["A learned potential took the relaxation's first steps, and DFT finished it. No distortion of lower symmetry was looked for, except any that an order of spins or orbitals brings, so the crystal may be unstable against one.", "The values with spin–orbit coupling rest on a further run, with no atom moved. All the others leave it out. In our tests on six compounds, our DFT code and VASP differed by 0.01 eV per atom on average in the coupling's effect on the formation energy.", "The hull is built from a list of measured and predicted phases of these elements, in the same method. Most of those were relaxed by a learned potential and then loosely by DFT, which in a few left the potential's cell as it was.", "In our tests the cohesive energies of 22 transition metals missed by 0.4 eV per atom on average, and a compound carries its elements' errors in proportion.", "The states at the Fermi level are averaged over about 0.1 eV.", "A label such as Au1 counts that element's sites, in the structure's order.", "The formation energy is relative to fcc Ca, fcc Au, hcp Zn and diamond Si.", "Our list of phases has no other structure of this formula, so none was compared."], "structure": {"cell": {"a": 4.29, "c": 10.37}, "sites": [["Ca", "2g", 0, 0.5, 0.2474], ["Au", "1a", 0, 0, 0], ["Au", "1b", 0.5, 0.5, 0], ["Au", "2g", 0, 0.5, 0.6343], ["Zn", "1c", 0.5, 0.5, 0.5], ["Si", "1d", 0, 0, 0.5], ["Si", "2g", 0, 0.5, 0.8668]], "relaxed_in": "r²SCAN", "before_relaxation": {"source": "a calculated one from the Alexandria database", "space_group": "P-4m2", "cell": {"a": 4.321, "c": 10.5}, "sites": [["Ca", "2g", 0, 0.5, 0.2465], ["Au", "1a", 0, 0, 0], ["Au", "1b", 0.5, 0.5, 0], ["Au", "2g", 0, 0.5, 0.6357], ["Zn", "1c", 0.5, 0.5, 0.5], ["Si", "1d", 0, 0, 0.5], ["Si", "2g", 0, 0.5, 0.8666]]}}, "values": {"formation_energy_eV_per_atom": -0.52, "energy_above_hull_meV_per_atom": 6, "cohesive_energy_eV_per_atom": 3.85, "band_gap_eV": 0.0, "states_at_fermi_level_per_eV_per_atom": 0.37, "unenhanced_sommerfeld_coefficient_mJ_per_K2_per_mol_of_atoms": 0.86, "density_g_per_cm3": 8.85, "volume_Å3_per_atom": 19.09, "magnetic_order": "none", "formation_energy_with_spin_orbit_eV_per_atom": -0.548, "band_gap_with_spin_orbit_eV": 0.0, "states_at_fermi_level_with_spin_orbit_per_eV_per_atom": 0.37, "dimensions_of_bonding": 3, "is_polar": false, "nearest_neighbours_Å": {"Au–Si": 2.41, "Au–Zn": 2.56, "Ca–Si": 3.26}, "neighbours": {"Ca": "6 Si (4 at 3.26 and 2 at 3.39 Å), 8 Au (4 at 3.27 and 4 at 3.34 Å) and 2 Zn at 3.39 Å [1 more Si at 3.95 Å]", "Au1 and Au2": "4 Si at 2.55 Å, 4 Au at 3.03 Å and 4 Ca at 3.34 Å", "Au3": "3 Si (1 at 2.41 and 2 at 2.56 Å), 2 Zn at 2.56 Å and 4 Ca at 3.27 Å", "Zn": "4 Au at 2.56 Å, 4 Si at 3.03 Å and 4 Ca at 3.39 Å [distorted cuboctahedron]", "Si1": "4 Au at 2.56 Å, 4 Zn at 3.03 Å and 4 Ca at 3.39 Å [distorted cuboctahedron]", "Si2": "5 Au (1 at 2.41 and 4 at 2.55 Å) and 4 Ca at 3.26 Å"}, "lowest_mixture_of_other_formulas": [{"formula": "Ca2Au6Zn3", "space_group": "R-3c", "share_of_atoms": 0.367, "formation_energy_eV_per_atom": -0.567, "structure_is_by_analogy": true}, {"formula": "CaAu2Si2", "space_group": "I4/mmm", "share_of_atoms": 0.333, "formation_energy_eV_per_atom": -0.51, "structure_is_from": "the Materials Project"}, {"formula": "CaAuSi", "space_group": "Imm2", "share_of_atoms": 0.2, "formation_energy_eV_per_atom": -0.744, "structure_is_from": "OQMD"}, {"formula": "Si", "share_of_atoms": 0.1}], "energy_above_that_mixture_meV_per_atom": 6}, "notes_on_the_results": {"notes": ["No lower state came from starting with parallel spins."]}, "run_times": {"relaxation_and_ground_state": ["The learned potential PET-MAD, first guess at the structure, which DFT may not use (10 atoms): 17 s on 4 vCPUs (AMD EPYC).", "Our DFT code, r²SCAN single point, 5 runs (10 atoms): from 9 s (192 k-points, light settings) to 20 s (486 k-points) on 4 vCPUs (AMD EPYC), summing to 77 s.", "Our DFT code, r²SCAN relaxation (10 atoms, 196 k-points, 5 steps): 21 s on 4 vCPUs (AMD EPYC).", "Our DFT code, r²SCAN single point with band energies (10 atoms, 256 k-points, bands at 126 k-points): 12 s on 16 vCPUs (AMD EPYC).", "Our DFT code, r²SCAN single point with density of states (10 atoms, 147 k-points, 1,176-point k-mesh for the density of states): 22 s on 4 vCPUs (AMD EPYC).", "Our DFT code, r²SCAN+SOC single point with density of states (10 atoms, 147 k-points, 1,176-point k-mesh for the density of states): 41 s on 16 vCPUs (AMD EPYC).", "Together these used 23 vCPU-minutes."]}}